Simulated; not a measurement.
{"formula": "MnSbO4", "space_group": "Pbcn", "property": "a calculation that gave no result", "of": {"calculation": "magnetocrystalline anisotropy", "settings": {"functional": "r2SCAN", "self-consistent": false}}, "method": {"name": "magnetocrystalline anisotropy, for the crystal as relaxed in r²SCAN+U (U = 1.7 eV on Mn)", "program": "dft"}, "notes": ["The remaining notes are on the crystal's structure and ground state.", "In our tests on oxides, the gap in r²SCAN with a U missed measured ones by 0.5 eV on average, and was about as often too wide as too narrow.", "r²SCAN+U can choose the wrong magnetic order, or give one to a crystal that really has none."], "caution": "The crystal's structure or ground state is in some doubt; see the notes after the results.", "structure": {"cell": {"a": 4.654, "b": 5.591, "c": 10.274}, "sites": [["Mn", "4a", 0, 0, 0], ["Sb", "4c", 0, 0.2957, 0.25], ["O", "8d", 0.1994, 0.2554, 0.0832], ["O", "8d", 0.2349, 0.0278, 0.3293]], "relaxed_in": "r²SCAN+U (U = 1.7 eV on Mn)", "starting_structure": "a calculated one from the Alexandria database"}, "ground_state": {"method": "r²SCAN+U", "program": "dft", "energy_above_hull_meV_per_atom": 11, "magnetic_order": "ferromagnetic", "kind_of_order_is_decided_in_this_method": false}, "notes_on_the_results": {"notes": ["The anisotropy is not settled, since the spins' response to spin–orbit coupling comes out unstable. An unstable response may be the method's fault, or the calculated collinear order may be no minimum.", "The remaining notes are on the crystal's structure and ground state.", "The crystal lies 11 meV per atom above another structure of this formula, one built by analogy with a form of CrSbO₄, in space group Cmmm.", "The magnetic order is undecided, since the lowest states are too close to rank with confidence.", "The gap depends on the order: in r²SCAN+U and on the same k-points, another state, with opposed spins and no net moment, has a gap that is 0.23 eV wider."]}, "run_times": {"this_calculation": ["r²SCAN single point with force-theorem magnetic anisotropy, stopped by an error, 3 runs (24 atoms, 64 k-points, spin-polarised): 38 s to 2.3 min each on 16 vCPUs, summing to 4.2 min."]}}